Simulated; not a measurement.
{"formula": "Hf2CrGe2", "space_group": "P4/mbm", "property": "magnetic ground state among collinear orders", "method": {"name": "r²SCAN", "program": "dft", "known_error": "On metals of V to Ni other than oxides and halides in our tests, it told rightly whether a magnet has a net moment or is an antiferromagnet in 82 of 96, made strong magnets' net moments 14% too large on average, and gave moments to 13 of 22 that have no magnetic order. Its competing phases and elements may have used any of our builds. Put on one zero, their energies agreed within 0.13 meV per atom in nine of ten, but about one magnetic run in fifty ended in another state."}, "notes": ["The moments are spins alone, and a site's is that within a sphere whose radius is about 0.4 of its atom's shortest bond.", "The values with spin–orbit coupling rest on a further run, with no atom moved and the spins started along c. All the others leave it out.", "r²SCAN puts the magnetic metals Cr, Fe and Co too low in energy beside many of their compounds, so one that has been made can seem unstable, most of all where that element is among its competing phases.", "Plain r²SCAN's moments in the antiferromagnetic metals that we tested were about right where the measured ones are large, but 1 to 2 μB too high where those are about 2 μB or less. Plain r²SCAN also gives moments, small or large, to many metals that have no magnetic order."], "caution": "Some of these results are doubtful; see the notes after them.", "values": {"magnetic_order": "antiferromagnetic", "kind_of_order_is_decided_in_this_method": true, "net_moment_μB_per_formula_unit": 0.0, "site_moments_μB": {"Hf": [0.13, -0.13, 0.0], "Cr": [2.78, -2.78], "Ge": [0.04, -0.04, 0.0]}, "with_spin_orbit": {"sizes_of_spin_moments_μB": {"Cr": 2.78}}, "without_it_on_the_same_k_points": {"sizes_of_spin_moments_μB": {"Cr": 2.78}}, "list_of_orders": [{"order": "the ground state's order (spins opposed in none of the Cr–Cr pairs at 3.94 Å, half at 4.69 Å and all at 6.64 Å)", "energy_meV_per_magnetic_atom": -11.1}, {"order": "spins opposed in none of the Cr–Cr pairs at 3.94 Å, half at 4.69 Å and half at 6.64 Å", "energy_meV_per_magnetic_atom": -2.1}, {"order": "parallel spins", "energy_meV_per_magnetic_atom": 0}, {"order": "spins opposed in all of the Cr–Cr pairs at 3.94 Å, half at 4.69 Å and all at 6.64 Å", "energy_meV_per_magnetic_atom": 57}]}, "structure": {"cell": {"a": 6.637, "c": 3.943}, "sites": [["Hf", "4g", 0.171, 0.671, 0], ["Cr", "2b", 0, 0, 0.5], ["Ge", "4h", 0.3638, 0.8638, 0.5]], "relaxed_in": "r²SCAN", "starting_structure": "a calculated one from the Alexandria database"}, "ground_state": {"method": "r²SCAN", "program": "dft", "energy_above_hull_meV_per_atom": 77}, "notes_on_the_results": {"notes": ["By their coarse meshes of k-points, the list's energies can be several meV off.", "Spins are parallel out to 3.94 Å, and opposed in half of the Cr–Cr pairs at 4.69 Å and in half at 6.13 Å. The spins form alternating (110) layers, 4.7 Å apart.", "This is the lowest state found from nine collinear starts. The list's distances and energies, per Cr, are from rougher runs with fewer k-points, on the structure relaxed from parallel spins. With the two compared states relaxed and with the full k-points, this state lies 14.9 meV per Cr below parallel spins. The list leaves out further states, from +59 up.", "In its magnetic order, a distortion strains the crystal by up to 0.5%, which is averaged out in the structure that is given."]}}